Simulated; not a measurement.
{"formula": "Ti3VIr2", "space_group": "Pmmm", "property": "orbital make-up of the electronic states", "method": {"name": "r²SCAN, with Löwdin's projections of the states", "program": "our DFT code", "known_error": "In our tests on 61 crystals, our DFT code and VASP agreed within 0.05 eV on a centre and 1 point on a share nine times in ten, but another choice of orbitals often changes a share by 10 to 60% of itself, and typically moves a centre by 0.1 eV, or by 0.3 for an early metal's d and 0.7 for a metal's p."}, "notes": ["Our DFT code projects the states on free atoms' orbitals, made orthogonal by Löwdin's method, and our own script averages over energy, so counts and shares are approximate.", "A shell's centre is the mean energy of the middle 80% of its filled states, over all its element's atoms, and its marks are the means around their 10% and 90% points. Its count includes its share of the bonds, so a formally empty shell has one too.", "Energies are from the Fermi level, and states are counted down to −12 eV, or −17 for Ti 3d and V 3d. A shell may have gaps between its marks, so its centre is a mean and needn't be a level. Weight in a distant band can pull a mark far out, and the centre too.", "Densities of states are of both spins, and are converged to about 5%, except beside narrow peaks and in dips. Those at the Fermi level are averaged over about 0.1 eV, so beside a steep edge they take in its tail.", "The rest of the states lies in shells that aren't named, such as most elements' outer s, or in no orbital, as between the atoms. Most metals' empty p shells aren't projected on, so their neighbours' counts and shares take in part of that weight.", "These states are calculated without spin–orbit coupling, which would split Ir 5d.", "The remaining notes are on the crystal's structure and ground state.", "A non-collinear magnetic order, of which none was calculated, may be lower.", "r²SCAN can give a metal moments that are too large, or that the real one lacks, and can choose the wrong order."], "caution": "The crystal's structure or ground state is in some doubt; see the notes after the results.", "values": {"filled_shells": {"Ti 3d": {"electrons_per_atom": 2.9, "centre_eV": -2.43, "lower_mark_eV": -5.1, "upper_mark_eV": -0.5}, "V 3d": {"electrons_per_atom": 4.0, "centre_eV": -1.43, "lower_mark_eV": -2.9, "upper_mark_eV": -0.5}, "Ir 5d": {"electrons_per_atom": 8.0, "centre_eV": -3.81, "lower_mark_eV": -5.4, "upper_mark_eV": -2.0}}, "states_at_the_fermi_level_per_eV_per_atom": 0.63, "mean_states_per_eV_per_atom_in_ranges_from_the_fermi_level": {"−1.5 to 0 eV": 0.81, "−0.3 to 0 eV": 0.64, "0 to 0.3 eV": 0.81, "0 to 1.5 eV": 1.27}, "shares_at_the_fermi_level_percent": {"Ti 3d": 51, "V 3d": 20, "Ir 5d": 15, "the rest": 14}, "states_at_the_fermi_level_per_eV_per_atom_of_its_element": {"Ti 3d": 0.65, "V 3d": 0.74, "Ir 5d": 0.29}}, "structure": {"cell": {"a": 2.998, "b": 3.229, "c": 9.261}, "sites": [["Ti", "1a", 0, 0, 0], ["Ti", "2q", 0, 0, 0.3337], ["V", "1h", 0.5, 0.5, 0.5], ["Ir", "2t", 0.5, 0.5, 0.1632]], "relaxed_in": "r²SCAN", "starting_structure": "a calculated one from the Alexandria database"}, "ground_state": {"method": "r²SCAN", "program": "our DFT code", "energy_above_hull_meV_per_atom": 101, "magnetic_order": "antiferromagnetic"}, "notes_on_the_results": {"notes": ["Within 1.5 eV of the Fermi level the density of states, per eV and atom and averaged over about 0.1 eV, is highest (1.63) at +1.35 eV. Within 1.5 eV of the Fermi level it is lowest (0.60) at −0.55 eV.", "The remaining notes are on the crystal's structure and ground state.", "The crystal's relaxation began in space group P4/mmm with 6 atoms in the primitive cell, and didn't keep that symmetry.", "The crystal lies 101 meV per atom above another structure of this formula, one built by analogy with a form of Ti₃NbAl₂, in space group P-3m1.", "Against the structure on which the magnetic orders were first compared, the lowest one's relaxation strains the crystal by up to 4.7%."]}, "run_times": {"this_property": ["Our DFT code, r²SCAN single point with density of states (12 atoms, 396 k-points, 2,880-point k-mesh for the density of states, spin-polarised): 1.9 min on 16 vCPUs (Intel Xeon)."]}}